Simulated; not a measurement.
{"formula": "Zr4N", "space_group": "Cmce", "property": "optical response and colour of a metal", "method": {"name": "r²SCAN", "program": "dft", "known_error": "In our tests on 21 metals, its reflectance near 633 nm missed the measured one by 4 percentage points in the median, but by 19 to 28 in copper, TiN and AuAl₂, and in an earlier test by 38 in VN."}, "notes": ["The spectrum is that of independent particles, without local fields or spin–orbit coupling. The free electrons' damping isn't calculated, but taken as 0.1 eV. The transitions between bands are smeared by 0.1 eV, and their lifetimes, which would smooth peaks and dips, are left out.", "A reflectance is a flat surface's at normal incidence, and the colour is that of its mirror reflection in daylight. They and ε are means over polarisations. The film is free-standing and has that mean ε, and the sunlight is AM1.5G. The sphere is far smaller than the wavelength, and a value for a range is a mean over photon energy.", "The lowest plasmon is taken as the first energy at which ε₁ rises through zero with an ε₂ under 2, or under 5 if that zero is sharp. The strongest peak of energy loss can lie far higher. Over 8 eV ε₁ often grazes zero, so the plasmon can be many eV wide, and another zero could have counted. Its energy hasn't been tested against measurement."], "structure": {"cell": {"a": 6.465, "b": 11.485, "c": 5.259}, "sites": [["Zr", "8e", 0.25, 0.0726, 0.25], ["Zr", "8f", 0, 0.1668, 0.77], ["N", "4a", 0, 0, 0]], "relaxed_in": "r²SCAN", "starting_structure": "a calculated one from the Alexandria database"}, "values": {"unscreened_plasma_energy_of_free_electrons_eV": 2.43, "least_unscreened_plasma_energy_over_polarisations_eV": 2.29, "polarisation_of_plasmon_and_onset": "along c", "lowest_plasmon_eV": 16.33, "interband_onset_eV": null, "reflectance_percent": {"450 nm": 51, "550 nm": 54, "633 nm": 54, "650 nm": 54}, "permittivity_at_633_nm": {"ε1": 1.0, "ε2": 22}, "interband_ε2": {"0.5 eV": 45, "0.75 eV": 47, "1 eV": 39, "1.25 eV": 32, "1.5 eV": 27, "2 eV": 21, "3 eV": 12, "5 eV": 7.4}, "colour_CIELAB": {"L*": 78, "a*": 1, "b*": 2, "C*": 2}, "sunlight_absorbed_by_an_opaque_piece_percent": 44, "daylight_through_a_10_nm_film_percent": 24, "width_of_hyperbolic_range_eV": 0.0, "absorption_of_a_small_sphere_in_water_um2_per_um3": {"400 to 700 nm": 16, "700 to 1350 nm": 4.7}, "mean_interband_ε2_from_800_to_2500_nm": 38}, "ground_state": {"method": "r²SCAN", "program": "dft", "energy_above_hull_meV_per_atom": 0, "magnetic_order": "none"}, "notes_on_the_results": {"notes": ["The free electrons' plasma energy is 2.43 eV (2.4 along a, 2.3 along b and 2.6 along c). The plasmon is given for light polarised along c, where the crystal conducts best. That polarisation's ε₁ first rises through zero at 0.29 eV, but with an ε₂ of 86 that is too damped to count as a plasmon. The lowest zero that is sharp, or has little loss, is the plasmon at 16.33 eV.", "For light polarised along c, the ε₂ of the transitions between bands is already over 1 at 0.3 eV, the lowest energy that is looked at, so no onset is given. A clear window, in which it stays under 1 just above the plasmon, is looked for only where the plasmon lies under 5 eV.", "At 633 nm, by axis, ε is 4.1 + 20i along a, 1.6 + 26i along b and −2.6 + 19i along c. Depending on the polarisation, it reflects 51% along a, 57% along b and 56% along c, a contrast of 6 points.", "The absorption of a small sphere of it in water has no strong, clear peak between 0.5 and 5 eV, but rises to 57 μm² per μm³ by 5 eV. The sphere's plasmon needs ε₁ near −3.5 and a small ε₂.", "From 1.04 eV to 2.67 eV, ε₁ is negative for one polarisation and positive for another, and that is the widest of several such stretches. But to count as hyperbolic it has to be larger in size than ε₂ in both, and no such range is 0.05 eV wide. Within that stretch it comes nearest at 1.61 eV, where ε is 1.8 + 23i along a, 6.4 + 28i along b and −5.8 + 25i along c."]}, "run_times": {"this_property": ["r²SCAN single point with independent-particle optics (10 atoms, 336 k-points, 97 empty bands): 19 min on 4 vCPUs (AMD EPYC)."]}}